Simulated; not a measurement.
{"material": "amorphous LuScO₃ on 4H-SiC", "family": "amorphous insulators on GaN and silicon carbide", "design": {"channel": "4H-SiC", "host": "Lu", "guest": "Sc", "share": 0.5, "nitrogen": 0}, "what": "one periodic stack of amorphous LuScO₃ and 4H-SiC(0001), with two interfaces", "formula": "Lu19Sc19C120H24O69Si120", "method": "Quenched from the melt with the learned potential PET-MAD, and partly relaxed in r²SCAN with the channel's inner planes held. The barriers use this stack's line-up, HSE06 edges for the channel, and dielectric-dependent PBE0 edges for the vibrating glass. The channel is two mirrored halves, whose backs are capped with hydrogen and face each other across a gap.", "check_against_measurements": {"summary": "Barriers for holes were compared with 18 photoemission values from three groups, mostly of simple oxides on GaN. A change of insulator within one group's values was 0.63 eV off, against 1.03 eV for predicting no change, but among the metal oxides alone it was hardly better than predicting no change. Barriers for electrons failed the same check (1.6 eV off, no better than no change), and oxynitrides, the interface's own dipole and the other properties are unchecked.", "properties": {"barrier for holes": {"bar": "missed, with an error in a change of 0.63 eV, where 0.5 was allowed and predicting no change gives 1.03", "least_change_taken_as_resolved": "0.65 eV"}}, "failed": {"barrier for electrons": "an error in a change of 1.63 eV, against a bar of 0.50 and 1.60 for predicting no change"}}, "known_limit": "Against 12 measured cases on GaN and SiC, ten of this method's conduction edges were within about 0.8 eV, as often high as low. MgO's was about 3 eV too low, and that of an oxide of Al and Ti 1.5 eV too high. So a change in the barrier for electrons between insulators was no better than predicting none.", "caveats": ["By our own rule, a cell is partly crystallised if its cations' strongest Bragg peak is over half a perfect crystal's. Glassy ones have 0.15 to 0.4 of it, and some lie between.", "The hybrid's gaps of these glasses can miss those of real films by about 2 eV either way. Silica's is 9.9 eV against a measured 8.9 (Afanas'ev and Stesmans, 2000), and MgO's barriers on GaN are 2.3 eV for holes and 0.1 for electrons, against a measured 1.2 and 2.8 (Supardan and colleagues, 2019)."], "quench_ps": 13.8, "partly_crystallised": false, "strongest_bragg_peak_of_the_cations": 0.464, "barriers_ev": {"electrons": 0.343, "holes": 2.324}, "r2scan_gap_at_one_k_point_ev": 2.543, "largest_force_left_ev_angstrom": 0.047, "structure_from_learned_potential": {"lattice_angstrom": [[9.228, 5.328, 0.0], [-9.228, 5.328, 0.0], [0.0, 0.0, 44.036]], "sites_fractional": [["Si", 0.9993, 0.5011, 0.6212], ["Si", 0.165, 0.8331, 0.6208], ["Si", 0.9995, 0.0024, 0.6234], ["Si", 0.1616, 0.3337, 0.623], ["Si", 0.3341, 0.6707, 0.6242], ["Si", 0.3302, 0.1647, 0.6223], ["Si", 0.4962, 0.4989, 0.6236], ["Si", 0.6657, 0.8325, 0.6231], ["Si", 0.4997, 0.0001, 0.6218], ["Si", 0.665, 0.3354, 0.6214], ["Si", 0.8329, 0.6663, 0.6206], ["Si", 0.8306, 0.17, 0.623], ["C", 0.167, 0.6671, 0.6078], ["C", 0.333, 1.0, 0.6077], ["C", 0.1649, 0.168, 0.6084], ["C", 0.3305, 0.5009, 0.6095], ["C", 0.5008, 0.8341, 0.6082], ["C", 0.4969, 0.3329, 0.6083], ["C", 0.6644, 0.6659, 0.6083], ["C", 0.8321, 0.0019, 0.6094], ["C", 0.665, 0.168, 0.608], ["C", 0.8324, 0.4999, 0.607], ["C", 0.9987, 0.8358, 0.6078], ["C", 0.9972, 0.3333, 0.6078], ["Si", 0.1672, 0.6666, 0.5651], ["Si", 0.3335, 0.0001, 0.565], ["Si", 0.1663, 0.167, 0.5655], ["Si", 0.3328, 0.5002, 0.566], ["Si", 0.5001, 0.8332, 0.5654], ["Si", 0.4992, 0.3333, 0.5653], ["Si", 0.6658, 0.6664, 0.5654], ["Si", 0.8331, 0.0004, 0.5658], ["Si", 0.6665, 0.1668, 0.5651], ["Si", 0.8331, 0.4998, 0.5646], ["Si", 0.9998, 0.8342, 0.565], ["Si", 0.9995, 0.3331, 0.5651], ["C", 0.1667, 0.5, 0.551], ["C", 0.3333, 0.8333, 0.551], ["C", 0.1667, 1.0, 0.551], ["C", 0.3333, 0.3333, 0.551], ["C", 0.5, 0.6667, 0.551], ["C", 0.5, 0.1667, 0.551], ["C", 0.6667, 0.5, 0.551], ["C", 0.8333, 0.8333, 0.551], ["C", 0.6667, 1.0, 0.551], ["C", 0.8333, 0.3333, 0.551], ["C", 0.0, 0.6667, 0.551], ["C", 0.0, 0.1667, 0.551], ["Si", 0.1667, 0.5, 0.508], ["Si", 0.3333, 0.8333, 0.508], ["Si", 0.1667, 1.0, 0.508], ["Si", 0.3333, 0.3333, 0.508], ["Si", 0.5, 0.6667, 0.508], ["Si", 0.5, 0.1667, 0.508], ["Si", 0.6667, 0.5, 0.508], ["Si", 0.8333, 0.8333, 0.508], ["Si", 0.6667, 1.0, 0.508], ["Si", 0.8333, 0.3333, 0.508], ["Si", 0.0, 0.6667, 0.508], ["Si", 0.0, 0.1667, 0.508], ["C", 0.1667, 0.6667, 0.4936], ["C", 0.3333, 0.0, 0.4936], ["C", 0.1667, 0.1667, 0.4936], ["C", 0.3333, 0.5, 0.4936], ["C", 0.5, 0.8333, 0.4936], ["C", 0.5, 0.3333, 0.4936], ["C", 0.6667, 0.6667, 0.4936], ["C", 0.8333, 0.0, 0.4936], ["C", 0.6667, 0.1667, 0.4936], ["C", 0.8333, 0.5, 0.4936], ["C", 0.0, 0.8333, 0.4936], ["C", 0.0, 0.3333, 0.4936], ["Si", 0.1667, 0.6667, 0.4508], ["Si", 0.3333, 0.0, 0.4508], ["Si", 0.1667, 0.1667, 0.4508], ["Si", 0.3333, 0.5, 0.4508], ["Si", 0.5, 0.8333, 0.4508], ["Si", 0.5, 0.3333, 0.4508], ["Si", 0.6667, 0.6667, 0.4508], ["Si", 0.8333, 0.0, 0.4508], ["Si", 0.6667, 0.1667, 0.4508], ["Si", 0.8333, 0.5, 0.4508], ["Si", 0.0, 0.8333, 0.4508], ["Si", 0.0, 0.3333, 0.4508], ["C", 1.0, 0.5, 0.4366], ["C", 0.1667, 0.8333, 0.4366], ["C", 0.0, 0.0, 0.4366], ["C", 0.1667, 0.3333, 0.4366], ["C", 0.3333, 0.6667, 0.4366], ["C", 0.3333, 0.1667, 0.4366], ["C", 0.5, 0.5, 0.4366], ["C", 0.6667, 0.8333, 0.4366], ["C", 0.5, 1.0, 0.4366], ["C", 0.6667, 0.3333, 0.4366], ["C", 0.8333, 0.6667, 0.4366], ["C", 0.8333, 0.1667, 0.4366], ["Si", 1.0, 0.5, 0.3936], ["Si", 0.1667, 0.8333, 0.3936], ["Si", 0.0, 0.0, 0.3936], ["Si", 0.1667, 0.3333, 0.3936], ["Si", 0.3333, 0.6667, 0.3936], ["Si", 0.3333, 0.1667, 0.3936], ["Si", 0.5, 0.5, 0.3936], ["Si", 0.6667, 0.8333, 0.3936], ["Si", 0.5, 1.0, 0.3936], ["Si", 0.6667, 0.3333, 0.3936], ["Si", 0.8333, 0.6667, 0.3936], ["Si", 0.8333, 0.1667, 0.3936], ["C", 0.1667, 0.6667, 0.3793], ["C", 0.3333, 0.0, 0.3793], ["C", 0.1667, 0.1667, 0.3793], ["C", 0.3333, 0.5, 0.3793], ["C", 0.5, 0.8333, 0.3793], ["C", 0.5, 0.3333, 0.3793], ["C", 0.6667, 0.6667, 0.3793], ["C", 0.8333, 0.0, 0.3793], ["C", 0.6667, 0.1667, 0.3793], ["C", 0.8333, 0.5, 0.3793], ["C", 0.0, 0.8333, 0.3793], ["C", 0.0, 0.3333, 0.3793], ["H", 0.1667, 0.6667, 0.355], ["H", 0.3333, 0.0, 0.355], ["H", 0.1667, 0.1667, 0.355], ["H", 0.3333, 0.5, 0.355], ["H", 0.5, 0.8333, 0.355], ["H", 0.5, 0.3333, 0.355], ["H", 0.6667, 0.6667, 0.355], ["H", 0.8333, 0.0, 0.355], ["H", 0.6667, 0.1667, 0.355], ["H", 0.8333, 0.5, 0.355], ["H", 0.0, 0.8333, 0.355], ["H", 0.0, 0.3333, 0.355], ["Si", 0.9979, 0.4999, 1.0], ["Si", 0.1712, 0.8401, 0.9992], ["Si", 0.0025, 0.0015, 0.9998], ["Si", 0.159, 0.3305, 0.0006], ["Si", 0.3299, 0.6666, 0.9994], ["Si", 0.3418, 0.1721, 1.0], ["Si", 0.5022, 0.5028, 0.9997], ["Si", 0.6625, 0.8313, 0.999], ["Si", 0.5013, 0.0033, 0.9984], ["Si", 0.6715, 0.3453, 0.9999], ["Si", 0.8423, 0.6742, 0.0002], ["Si", 0.8306, 0.1634, 0.9997], ["C", 0.1658, 0.6687, 0.0135], ["C", 0.3373, 0.0036, 0.0141], ["C", 0.1696, 0.1683, 0.0136], ["C", 0.3317, 0.4999, 0.0132], ["C", 0.4982, 0.8344, 0.0133], ["C", 0.503, 0.3387, 0.0147], ["C", 0.6692, 0.669, 0.0135], ["C", 0.832, 0.9976, 0.0136], ["C", 0.6667, 0.171, 0.0128], ["C", 0.8367, 0.5056, 0.0149], ["C", 0.0055, 0.8389, 0.0147], ["C", 0.9952, 0.332, 0.0148], ["Si", 0.1665, 0.6671, 0.0568], ["Si", 0.3341, 0.0004, 0.057], ["Si", 0.1673, 0.1667, 0.0569], ["Si", 0.3331, 0.5, 0.0568], ["Si", 0.4996, 0.8337, 0.0567], ["Si", 0.5005, 0.3343, 0.0573], ["Si", 0.6672, 0.6672, 0.0568], ["Si", 0.833, 0.9992, 0.0569], ["Si", 0.6664, 0.1674, 0.0566], ["Si", 0.8339, 0.5009, 0.0574], ["Si", 0.0011, 0.8343, 0.0573], ["Si", 0.9988, 0.333, 0.0573], ["C", 0.1667, 0.5, 0.0713], ["C", 0.3333, 0.8333, 0.0713], ["C", 0.1667, 1.0, 0.0713], ["C", 0.3333, 0.3333, 0.0713], ["C", 0.5, 0.6667, 0.0713], ["C", 0.5, 0.1667, 0.0713], ["C", 0.6667, 0.5, 0.0713], ["C", 0.8333, 0.8333, 0.0713], ["C", 0.6667, 1.0, 0.0713], ["C", 0.8333, 0.3333, 0.0713], ["C", 0.0, 0.6667, 0.0713], ["C", 0.0, 0.1667, 0.0713], ["Si", 0.1667, 0.5, 0.1144], ["Si", 0.3333, 0.8333, 0.1144], ["Si", 0.1667, 1.0, 0.1144], ["Si", 0.3333, 0.3333, 0.1144], ["Si", 0.5, 0.6667, 0.1144], ["Si", 0.5, 0.1667, 0.1144], ["Si", 0.6667, 0.5, 0.1144], ["Si", 0.8333, 0.8333, 0.1144], ["Si", 0.6667, 1.0, 0.1144], ["Si", 0.8333, 0.3333, 0.1144], ["Si", 0.0, 0.6667, 0.1144], ["Si", 0.0, 0.1667, 0.1144], ["C", 0.1667, 0.6667, 0.1287], ["C", 0.3333, 0.0, 0.1287], ["C", 0.1667, 0.1667, 0.1287], ["C", 0.3333, 0.5, 0.1287], ["C", 0.5, 0.8333, 0.1287], ["C", 0.5, 0.3333, 0.1287], ["C", 0.6667, 0.6667, 0.1287], ["C", 0.8333, 0.0, 0.1287], ["C", 0.6667, 0.1667, 0.1287], ["C", 0.8333, 0.5, 0.1287], ["C", 0.0, 0.8333, 0.1287], ["C", 0.0, 0.3333, 0.1287], ["Si", 0.1667, 0.6667, 0.1715], ["Si", 0.3333, 0.0, 0.1715], ["Si", 0.1667, 0.1667, 0.1715], ["Si", 0.3333, 0.5, 0.1715], ["Si", 0.5, 0.8333, 0.1715], ["Si", 0.5, 0.3333, 0.1715], ["Si", 0.6667, 0.6667, 0.1715], ["Si", 0.8333, 0.0, 0.1715], ["Si", 0.6667, 0.1667, 0.1715], ["Si", 0.8333, 0.5, 0.1715], ["Si", 0.0, 0.8333, 0.1715], ["Si", 0.0, 0.3333, 0.1715], ["C", 1.0, 0.5, 0.1857], ["C", 0.1667, 0.8333, 0.1857], ["C", 0.0, 0.0, 0.1857], ["C", 0.1667, 0.3333, 0.1857], ["C", 0.3333, 0.6667, 0.1857], ["C", 0.3333, 0.1667, 0.1857], ["C", 0.5, 0.5, 0.1857], ["C", 0.6667, 0.8333, 0.1857], ["C", 0.5, 1.0, 0.1857], ["C", 0.6667, 0.3333, 0.1857], ["C", 0.8333, 0.6667, 0.1857], ["C", 0.8333, 0.1667, 0.1857], ["Si", 1.0, 0.5, 0.2287], ["Si", 0.1667, 0.8333, 0.2287], ["Si", 0.0, 0.0, 0.2287], ["Si", 0.1667, 0.3333, 0.2287], ["Si", 0.3333, 0.6667, 0.2287], ["Si", 0.3333, 0.1667, 0.2287], ["Si", 0.5, 0.5, 0.2287], ["Si", 0.6667, 0.8333, 0.2287], ["Si", 0.5, 1.0, 0.2287], ["Si", 0.6667, 0.3333, 0.2287], ["Si", 0.8333, 0.6667, 0.2287], ["Si", 0.8333, 0.1667, 0.2287], ["C", 0.1667, 0.6667, 0.243], ["C", 0.3333, 0.0, 0.243], ["C", 0.1667, 0.1667, 0.243], ["C", 0.3333, 0.5, 0.243], ["C", 0.5, 0.8333, 0.243], ["C", 0.5, 0.3333, 0.243], ["C", 0.6667, 0.6667, 0.243], ["C", 0.8333, 0.0, 0.243], ["C", 0.6667, 0.1667, 0.243], ["C", 0.8333, 0.5, 0.243], ["C", 0.0, 0.8333, 0.243], ["C", 0.0, 0.3333, 0.243], ["H", 0.1667, 0.6667, 0.2673], ["H", 0.3333, 0.0, 0.2673], ["H", 0.1667, 0.1667, 0.2673], ["H", 0.3333, 0.5, 0.2673], ["H", 0.5, 0.8333, 0.2673], ["H", 0.5, 0.3333, 0.2673], ["H", 0.6667, 0.6667, 0.2673], ["H", 0.8333, 0.0, 0.2673], ["H", 0.6667, 0.1667, 0.2673], ["H", 0.8333, 0.5, 0.2673], ["H", 0.0, 0.8333, 0.2673], ["H", 0.0, 0.3333, 0.2673], ["O", 0.009, 0.0173, 0.7225], ["Sc", 0.9855, 0.3437, 0.6886], ["Lu", 0.2489, 0.5753, 0.8749], ["Lu", 0.1791, 0.5388, 0.7409], ["O", 0.6459, 0.3491, 0.7194], ["Lu", 0.4673, 0.8256, 0.9304], ["O", 0.1355, 0.3228, 0.9638], ["O", 0.2967, 0.4389, 0.8417], ["O", 0.7699, 0.2718, 0.9076], ["O", 0.8682, 0.6255, 0.7739], ["O", 0.5884, 0.3939, 0.9013], ["O", 0.3234, 0.149, 0.7194], ["O", 0.8092, 0.2255, 0.7211], ["O", 0.667, 0.3421, 0.6589], ["Sc", 0.6859, 0.5388, 0.8043], ["O", 0.6474, 0.8255, 0.9613], ["O", 0.5044, 0.0044, 0.6593], ["O", 0.1183, 0.3256, 0.7218], ["Sc", 0.5051, 0.8136, 0.691], ["Lu", 0.5479, 0.1816, 0.8166], ["O", 0.7893, 0.9679, 0.8452], ["O", 0.5173, 0.0579, 0.7733], ["O", 0.2557, 0.2774, 0.9115], ["O", 0.2921, 0.7806, 0.8965], ["Lu", 0.3884, 0.303, 0.8757], ["O", 0.3996, 0.9513, 0.8317], ["Lu", 0.318, 0.9826, 0.6905], ["Lu", 0.0119, 0.8282, 0.7485], ["O", 0.8374, 0.5927, 0.8401], ["O", 0.4013, 0.664, 0.7259], ["O", 0.826, 0.1471, 0.9625], ["O", 0.3644, 0.1771, 0.963], ["Lu", 0.6623, 0.5082, 0.6877], ["O", 0.5129, 0.0156, 0.7145], ["O", 0.8381, 0.66, 0.6578], ["O", 0.1807, 0.8341, 0.783], ["Sc", 0.3874, 0.8622, 0.7919], ["Sc", 0.9371, 0.7573, 0.8752], ["O", 0.3232, 0.6608, 0.9617], ["O", 0.1022, 0.8827, 0.902], ["O", 0.1406, 0.3247, 0.6602], ["Sc", 0.4825, 0.2083, 0.7496], ["O", 0.6419, 0.9354, 0.8989], ["Lu", 0.829, 0.9625, 0.933], ["Lu", 0.6317, 0.7673, 0.8672], ["O", 0.9961, 0.5134, 0.7159], ["O", 0.7273, 0.2383, 0.8443], ["Lu", 0.7884, 0.1247, 0.8747], ["Sc", 0.1791, 0.9991, 0.8094], ["Lu", 0.0884, 0.6763, 0.9309], ["Sc", 0.6711, 0.0322, 0.7478], ["Sc", 0.9573, 0.3127, 0.934], ["O", 0.4992, 0.4951, 0.6605], ["Sc", 0.6602, 0.1876, 0.6885], ["Sc", 0.7879, 0.9212, 0.8031], ["Lu", 0.698, 0.5692, 0.933], ["O", 0.8425, 0.1025, 0.7761], ["Sc", 0.2761, 0.9389, 0.8716], ["O", 0.8487, 0.7086, 0.7121], ["Lu", 0.3126, 0.4641, 0.937], ["O", 0.8624, 0.6861, 0.9634], ["O", 0.9914, 0.4934, 0.9628], ["O", 0.7768, 0.7675, 0.8993], ["O", 0.6656, 0.7103, 0.8186], ["O", 0.6676, 0.3414, 0.7811], ["O", 0.2769, 0.1379, 0.8432], ["O", 0.317, 0.1499, 0.6593], ["O", 0.0003, 0.007, 0.661], ["O", 0.0068, 0.0029, 0.9622], ["O", 0.9998, 0.5034, 0.6585], ["Lu", 0.1773, 0.1859, 0.6916], ["O", 0.946, 0.1508, 0.9067], ["O", 0.5872, 0.8619, 0.7808], ["O", 0.5011, 0.4839, 0.7773], ["O", 0.3515, 0.1668, 0.7863], ["O", 0.1745, 0.3021, 0.7858], ["O", 0.0976, 0.5468, 0.8407], ["O", 0.8957, 0.5909, 0.9025], ["O", 0.0943, 0.8392, 0.8417], ["O", 0.5053, 0.0053, 0.9603], ["O", 0.9975, 0.9674, 0.7859], ["Sc", 0.0121, 0.6732, 0.6862], ["O", 0.1794, 0.8527, 0.9621], ["Lu", 0.1934, 0.0699, 0.9319], ["Sc", 0.8396, 0.882, 0.6932], ["O", 0.1293, 0.4863, 0.9128], ["O", 0.3089, 0.6307, 0.7848], ["O", 0.6685, 0.8299, 0.6607], ["O", 0.1538, 0.811, 0.7169], ["Sc", 0.4974, 0.662, 0.7652], ["Lu", 0.5629, 0.2024, 0.9322], ["Lu", 0.0203, 0.6497, 0.8109], ["O", 0.6886, 0.8892, 0.719], ["O", 0.3856, 0.1075, 0.8994], ["O", 0.5058, 0.5081, 0.962], ["O", 0.0173, 0.4718, 0.7781], ["Lu", 0.7558, 0.4138, 0.872], ["O", 0.8251, 0.1859, 0.6605], ["Sc", 0.1562, 0.4521, 0.8094], ["O", 0.4491, 0.6277, 0.8991], ["Sc", 0.0275, 0.1562, 0.7578], ["Sc", 0.3586, 0.337, 0.8077], ["Sc", 0.8313, 0.4234, 0.7517], ["O", 0.3487, 0.6908, 0.6608], ["O", 0.6754, 0.3723, 0.9631], ["O", 0.5464, 0.3769, 0.8347], ["O", 0.1602, 0.8292, 0.6578]]}, "structure_after_r2scan": {"lattice_angstrom": [[9.228, 5.328, 0.0], [-9.228, 5.328, 0.0], [0.0, 0.0, 44.036]], "sites_fractional": [["Si", 0.0002, 0.4983, 0.6213], ["Si", 0.1634, 0.8304, 0.6208], ["Si", 0.9979, 0.9985, 0.6231], ["Si", 0.1632, 0.3311, 0.6235], ["Si", 0.3336, 0.6695, 0.6238], ["Si", 0.3309, 0.162, 0.6227], ["Si", 0.4973, 0.4982, 0.6241], ["Si", 0.6663, 0.8323, 0.6229], ["Si", 0.5003, 0.9995, 0.6212], ["Si", 0.6659, 0.3327, 0.6212], ["Si", 0.832, 0.6648, 0.6208], ["Si", 0.8326, 0.1687, 0.6232], ["C", 0.1663, 0.6655, 0.6078], ["C", 0.332, 0.9974, 0.6078], ["C", 0.1653, 0.1653, 0.6089], ["C", 0.3312, 0.4995, 0.6099], ["C", 0.501, 0.8331, 0.6082], ["C", 0.4975, 0.3315, 0.6088], ["C", 0.6645, 0.665, 0.6085], ["C", 0.8324, 0.0008, 0.6093], ["C", 0.6667, 0.1667, 0.6079], ["C", 0.8331, 0.4988, 0.6075], ["C", 0.9979, 0.8332, 0.6077], ["C", 0.9989, 0.3317, 0.6081], ["Si", 0.1669, 0.6663, 0.5651], ["Si", 0.3331, 0.9995, 0.565], ["Si", 0.1663, 0.1664, 0.5656], ["Si", 0.3329, 0.4999, 0.5661], ["Si", 0.5002, 0.833, 0.5653], ["Si", 0.4992, 0.333, 0.5656], ["Si", 0.6658, 0.6662, 0.5654], ["Si", 0.8331, 0.0004, 0.5657], ["Si", 0.667, 0.1667, 0.565], ["Si", 0.8333, 0.4997, 0.5648], ["Si", 0.9995, 0.8336, 0.565], ["Si", 0.9998, 0.3328, 0.5652], ["C", 0.1667, 0.5, 0.551], ["C", 0.3333, 0.8333, 0.551], ["C", 0.1667, 1.0, 0.551], ["C", 0.3333, 0.3333, 0.551], ["C", 0.5, 0.6667, 0.551], ["C", 0.5, 0.1667, 0.551], ["C", 0.6667, 0.5, 0.551], ["C", 0.8333, 0.8333, 0.551], ["C", 0.6667, 1.0, 0.551], ["C", 0.8333, 0.3333, 0.551], ["C", 0.0, 0.6667, 0.551], ["C", 0.0, 0.1667, 0.551], ["Si", 0.1667, 0.5, 0.508], ["Si", 0.3333, 0.8333, 0.508], ["Si", 0.1667, 1.0, 0.508], ["Si", 0.3333, 0.3333, 0.508], ["Si", 0.5, 0.6667, 0.508], ["Si", 0.5, 0.1667, 0.508], ["Si", 0.6667, 0.5, 0.508], ["Si", 0.8333, 0.8333, 0.508], ["Si", 0.6667, 1.0, 0.508], ["Si", 0.8333, 0.3333, 0.508], ["Si", 0.0, 0.6667, 0.508], ["Si", 0.0, 0.1667, 0.508], ["C", 0.1667, 0.6667, 0.4936], ["C", 0.3333, 0.0, 0.4936], ["C", 0.1667, 0.1667, 0.4936], ["C", 0.3333, 0.5, 0.4936], ["C", 0.5, 0.8333, 0.4936], ["C", 0.5, 0.3333, 0.4936], ["C", 0.6667, 0.6667, 0.4936], ["C", 0.8333, 0.0, 0.4936], ["C", 0.6667, 0.1667, 0.4936], ["C", 0.8333, 0.5, 0.4936], ["C", 0.0, 0.8333, 0.4936], ["C", 0.0, 0.3333, 0.4936], ["Si", 0.1667, 0.6667, 0.4508], ["Si", 0.3333, 0.0, 0.4508], ["Si", 0.1667, 0.1667, 0.4508], ["Si", 0.3333, 0.5, 0.4508], ["Si", 0.5, 0.8333, 0.4508], ["Si", 0.5, 0.3333, 0.4508], ["Si", 0.6667, 0.6667, 0.4508], ["Si", 0.8333, 0.0, 0.4508], ["Si", 0.6667, 0.1667, 0.4508], ["Si", 0.8333, 0.5, 0.4508], ["Si", 0.0, 0.8333, 0.4508], ["Si", 0.0, 0.3333, 0.4508], ["C", 1.0, 0.5, 0.4366], ["C", 0.1667, 0.8333, 0.4366], ["C", 0.0, 0.0, 0.4366], ["C", 0.1667, 0.3333, 0.4366], ["C", 0.3333, 0.6667, 0.4366], ["C", 0.3333, 0.1667, 0.4366], ["C", 0.5, 0.5, 0.4366], ["C", 0.6667, 0.8333, 0.4366], ["C", 0.5, 1.0, 0.4366], ["C", 0.6667, 0.3333, 0.4366], ["C", 0.8333, 0.6667, 0.4366], ["C", 0.8333, 0.1667, 0.4366], ["Si", 1.0, 0.5, 0.3936], ["Si", 0.1667, 0.8333, 0.3936], ["Si", 0.0, 0.0, 0.3936], ["Si", 0.1667, 0.3333, 0.3936], ["Si", 0.3333, 0.6667, 0.3936], ["Si", 0.3333, 0.1667, 0.3936], ["Si", 0.5, 0.5, 0.3936], ["Si", 0.6667, 0.8333, 0.3936], ["Si", 0.5, 1.0, 0.3936], ["Si", 0.6667, 0.3333, 0.3936], ["Si", 0.8333, 0.6667, 0.3936], ["Si", 0.8333, 0.1667, 0.3936], ["C", 0.1667, 0.6667, 0.3793], ["C", 0.3333, 0.0, 0.3793], ["C", 0.1667, 0.1667, 0.3793], ["C", 0.3333, 0.5, 0.3793], ["C", 0.5, 0.8333, 0.3793], ["C", 0.5, 0.3333, 0.3793], ["C", 0.6667, 0.6667, 0.3793], ["C", 0.8333, 0.0, 0.3793], ["C", 0.6667, 0.1667, 0.3793], ["C", 0.8333, 0.5, 0.3793], ["C", 0.0, 0.8333, 0.3793], ["C", 0.0, 0.3333, 0.3793], ["H", 0.1667, 0.6667, 0.355], ["H", 0.3333, 0.0, 0.355], ["H", 0.1667, 0.1667, 0.355], ["H", 0.3333, 0.5, 0.355], ["H", 0.5, 0.8333, 0.355], ["H", 0.5, 0.3333, 0.355], ["H", 0.6667, 0.6667, 0.355], ["H", 0.8333, 0.0, 0.355], ["H", 0.6667, 0.1667, 0.355], ["H", 0.8333, 0.5, 0.355], ["H", 0.0, 0.8333, 0.355], ["H", 0.0, 0.3333, 0.355], ["Si", 0.9975, 0.4981, 0.9999], ["Si", 0.1699, 0.837, 0.9992], ["Si", 0.0037, 0.0002, 0.0002], ["Si", 0.1596, 0.3292, 0.0008], ["Si", 0.3295, 0.6641, 0.9994], ["Si", 0.3414, 0.1698, 0.0002], ["Si", 0.5022, 0.5011, 0.0001], ["Si", 0.6623, 0.8294, 0.9995], ["Si", 0.5005, 0.0007, 0.9987], ["Si", 0.6711, 0.3432, 0.0001], ["Si", 0.8408, 0.6725, 0.0005], ["Si", 0.8309, 0.1616, 1.0], ["C", 0.1656, 0.6667, 0.0134], ["C", 0.3363, 0.001, 0.0141], ["C", 0.17, 0.1673, 0.0138], ["C", 0.332, 0.4985, 0.0134], ["C", 0.4978, 0.8325, 0.0133], ["C", 0.5027, 0.3366, 0.0148], ["C", 0.6685, 0.6674, 0.0139], ["C", 0.8325, 0.9961, 0.0137], ["C", 0.6666, 0.1692, 0.0128], ["C", 0.8364, 0.504, 0.0149], ["C", 0.005, 0.8369, 0.0148], ["C", 0.9955, 0.3307, 0.0148], ["Si", 0.1663, 0.6668, 0.0567], ["Si", 0.3338, 0.9998, 0.0569], ["Si", 0.1674, 0.1665, 0.057], ["Si", 0.3331, 0.4997, 0.0568], ["Si", 0.4992, 0.8332, 0.0567], ["Si", 0.5004, 0.3339, 0.0573], ["Si", 0.667, 0.6668, 0.057], ["Si", 0.8331, 0.9988, 0.0569], ["Si", 0.6664, 0.1672, 0.0565], ["Si", 0.8339, 0.5006, 0.0573], ["Si", 0.0011, 0.834, 0.0572], ["Si", 0.9987, 0.3328, 0.0573], ["C", 0.1667, 0.5, 0.0713], ["C", 0.3333, 0.8333, 0.0713], ["C", 0.1667, 1.0, 0.0713], ["C", 0.3333, 0.3333, 0.0713], ["C", 0.5, 0.6667, 0.0713], ["C", 0.5, 0.1667, 0.0713], ["C", 0.6667, 0.5, 0.0713], ["C", 0.8333, 0.8333, 0.0713], ["C", 0.6667, 1.0, 0.0713], ["C", 0.8333, 0.3333, 0.0713], ["C", 0.0, 0.6667, 0.0713], ["C", 0.0, 0.1667, 0.0713], ["Si", 0.1667, 0.5, 0.1144], ["Si", 0.3333, 0.8333, 0.1144], ["Si", 0.1667, 1.0, 0.1144], ["Si", 0.3333, 0.3333, 0.1144], ["Si", 0.5, 0.6667, 0.1144], ["Si", 0.5, 0.1667, 0.1144], ["Si", 0.6667, 0.5, 0.1144], ["Si", 0.8333, 0.8333, 0.1144], ["Si", 0.6667, 1.0, 0.1144], ["Si", 0.8333, 0.3333, 0.1144], ["Si", 0.0, 0.6667, 0.1144], ["Si", 0.0, 0.1667, 0.1144], ["C", 0.1667, 0.6667, 0.1287], ["C", 0.3333, 0.0, 0.1287], ["C", 0.1667, 0.1667, 0.1287], ["C", 0.3333, 0.5, 0.1287], ["C", 0.5, 0.8333, 0.1287], ["C", 0.5, 0.3333, 0.1287], ["C", 0.6667, 0.6667, 0.1287], ["C", 0.8333, 0.0, 0.1287], ["C", 0.6667, 0.1667, 0.1287], ["C", 0.8333, 0.5, 0.1287], ["C", 0.0, 0.8333, 0.1287], ["C", 0.0, 0.3333, 0.1287], ["Si", 0.1667, 0.6667, 0.1715], ["Si", 0.3333, 0.0, 0.1715], ["Si", 0.1667, 0.1667, 0.1715], ["Si", 0.3333, 0.5, 0.1715], ["Si", 0.5, 0.8333, 0.1715], ["Si", 0.5, 0.3333, 0.1715], ["Si", 0.6667, 0.6667, 0.1715], ["Si", 0.8333, 0.0, 0.1715], ["Si", 0.6667, 0.1667, 0.1715], ["Si", 0.8333, 0.5, 0.1715], ["Si", 0.0, 0.8333, 0.1715], ["Si", 0.0, 0.3333, 0.1715], ["C", 1.0, 0.5, 0.1857], ["C", 0.1667, 0.8333, 0.1857], ["C", 0.0, 0.0, 0.1857], ["C", 0.1667, 0.3333, 0.1857], ["C", 0.3333, 0.6667, 0.1857], ["C", 0.3333, 0.1667, 0.1857], ["C", 0.5, 0.5, 0.1857], ["C", 0.6667, 0.8333, 0.1857], ["C", 0.5, 1.0, 0.1857], ["C", 0.6667, 0.3333, 0.1857], ["C", 0.8333, 0.6667, 0.1857], ["C", 0.8333, 0.1667, 0.1857], ["Si", 1.0, 0.5, 0.2287], ["Si", 0.1667, 0.8333, 0.2287], ["Si", 0.0, 0.0, 0.2287], ["Si", 0.1667, 0.3333, 0.2287], ["Si", 0.3333, 0.6667, 0.2287], ["Si", 0.3333, 0.1667, 0.2287], ["Si", 0.5, 0.5, 0.2287], ["Si", 0.6667, 0.8333, 0.2287], ["Si", 0.5, 1.0, 0.2287], ["Si", 0.6667, 0.3333, 0.2287], ["Si", 0.8333, 0.6667, 0.2287], ["Si", 0.8333, 0.1667, 0.2287], ["C", 0.1667, 0.6667, 0.243], ["C", 0.3333, 0.0, 0.243], ["C", 0.1667, 0.1667, 0.243], ["C", 0.3333, 0.5, 0.243], ["C", 0.5, 0.8333, 0.243], ["C", 0.5, 0.3333, 0.243], ["C", 0.6667, 0.6667, 0.243], ["C", 0.8333, 0.0, 0.243], ["C", 0.6667, 0.1667, 0.243], ["C", 0.8333, 0.5, 0.243], ["C", 0.0, 0.8333, 0.243], ["C", 0.0, 0.3333, 0.243], ["H", 0.1667, 0.6667, 0.2673], ["H", 0.3333, 0.0, 0.2673], ["H", 0.1667, 0.1667, 0.2673], ["H", 0.3333, 0.5, 0.2673], ["H", 0.5, 0.8333, 0.2673], ["H", 0.5, 0.3333, 0.2673], ["H", 0.6667, 0.6667, 0.2673], ["H", 0.8333, 0.0, 0.2673], ["H", 0.6667, 0.1667, 0.2673], ["H", 0.8333, 0.5, 0.2673], ["H", 0.0, 0.8333, 0.2673], ["H", 0.0, 0.3333, 0.2673], ["O", 0.9964, 0.9832, 0.7222], ["Sc", 0.9981, 0.3365, 0.6907], ["Lu", 0.2542, 0.5639, 0.8742], ["Lu", 0.1824, 0.6273, 0.7442], ["O", 0.64, 0.3261, 0.719], ["Lu", 0.4705, 0.8209, 0.9309], ["O", 0.1378, 0.3224, 0.964], ["O", 0.3093, 0.4278, 0.842], ["O", 0.77, 0.2636, 0.9084], ["O", 0.8698, 0.6137, 0.7748], ["O", 0.5853, 0.3864, 0.9014], ["O", 0.3142, 0.1188, 0.7203], ["O", 0.8052, 0.2081, 0.7226], ["O", 0.6708, 0.3346, 0.6589], ["Sc", 0.6916, 0.5291, 0.8045], ["O", 0.6474, 0.8227, 0.9617], ["O", 0.5057, 0.0058, 0.6587], ["O", 0.1029, 0.2787, 0.7209], ["Sc", 0.5014, 0.7975, 0.6904], ["Lu", 0.5601, 0.1721, 0.8161], ["O", 0.7899, 0.9637, 0.8449], ["O", 0.5278, 0.0391, 0.773], ["O", 0.2588, 0.2683, 0.9116], ["O", 0.2946, 0.7706, 0.8963], ["Lu", 0.3861, 0.2925, 0.8748], ["O", 0.4089, 0.942, 0.8324], ["Lu", 0.3209, 0.9682, 0.6892], ["Lu", 0.0052, 0.8101, 0.7482], ["O", 0.8436, 0.575, 0.8405], ["O", 0.3766, 0.6581, 0.7245], ["O", 0.8274, 0.1435, 0.9628], ["O", 0.3642, 0.1733, 0.9633], ["Lu", 0.6595, 0.4892, 0.6875], ["O", 0.5169, 0.9896, 0.7134], ["O", 0.8346, 0.6601, 0.6584], ["O", 0.192, 0.8051, 0.7805], ["Sc", 0.4054, 0.8482, 0.7941], ["Sc", 0.9382, 0.7452, 0.8746], ["O", 0.3224, 0.6558, 0.9615], ["O", 0.1039, 0.8727, 0.9012], ["O", 0.1449, 0.3165, 0.6607], ["Sc", 0.4818, 0.1819, 0.7491], ["O", 0.6471, 0.9312, 0.8999], ["Lu", 0.8314, 0.9574, 0.9341], ["Lu", 0.6375, 0.7615, 0.8686], ["O", 0.9921, 0.5004, 0.7165], ["O", 0.7371, 0.233, 0.8445], ["Lu", 0.7955, 0.1188, 0.8754], ["Sc", 0.1896, 0.9839, 0.8089], ["Lu", 0.0951, 0.6701, 0.9301], ["Sc", 0.6747, 0.0055, 0.7472], ["Sc", 0.9594, 0.3083, 0.9345], ["O", 0.5042, 0.4971, 0.6612], ["Sc", 0.6645, 0.1752, 0.6878], ["Sc", 0.7958, 0.9046, 0.804], ["Lu", 0.6973, 0.5626, 0.9334], ["O", 0.8461, 0.0786, 0.7748], ["Sc", 0.2799, 0.9305, 0.8717], ["O", 0.8477, 0.6827, 0.7127], ["Lu", 0.315, 0.4561, 0.9367], ["O", 0.8568, 0.6857, 0.9638], ["O", 0.9921, 0.4905, 0.9627], ["O", 0.7834, 0.7622, 0.8999], ["O", 0.69, 0.7025, 0.824], ["O", 0.6692, 0.3269, 0.7804], ["O", 0.2754, 0.1183, 0.8436], ["O", 0.3207, 0.143, 0.6598], ["O", 0.9932, 0.9936, 0.6609], ["O", 0.0114, 0.0024, 0.9625], ["O", 0.0012, 0.4968, 0.6587], ["Lu", 0.166, 0.1597, 0.6908], ["O", 0.9514, 0.1453, 0.9076], ["O", 0.5935, 0.8375, 0.7818], ["O", 0.5083, 0.4863, 0.7782], ["O", 0.3629, 0.1533, 0.7869], ["O", 0.1731, 0.2745, 0.7885], ["O", 0.1101, 0.5333, 0.8388], ["O", 0.8987, 0.5818, 0.9026], ["O", 0.101, 0.8232, 0.841], ["O", 0.5046, 0.0005, 0.9606], ["O", 0.006, 0.9472, 0.7863], ["Sc", 0.0072, 0.6575, 0.6849], ["O", 0.1771, 0.8467, 0.9619], ["Lu", 0.1951, 0.0589, 0.932], ["Sc", 0.8332, 0.8518, 0.6919], ["O", 0.1319, 0.478, 0.9122], ["O", 0.3196, 0.6255, 0.7843], ["O", 0.6701, 0.8315, 0.6607], ["O", 0.1571, 0.7881, 0.7176], ["Sc", 0.4968, 0.6512, 0.7589], ["Lu", 0.563, 0.1966, 0.9329], ["Lu", 0.0221, 0.6322, 0.8115], ["O", 0.669, 0.8308, 0.7218], ["O", 0.3877, 0.0967, 0.9], ["O", 0.5067, 0.5061, 0.9625], ["O", 0.0228, 0.4657, 0.7776], ["Lu", 0.7523, 0.4014, 0.8727], ["O", 0.8307, 0.1829, 0.6611], ["Sc", 0.1664, 0.4435, 0.8058], ["O", 0.4541, 0.6214, 0.8998], ["Sc", 0.035, 0.1399, 0.7572], ["Sc", 0.3655, 0.3267, 0.8071], ["Sc", 0.8319, 0.3957, 0.7508], ["O", 0.3436, 0.6905, 0.6605], ["O", 0.6755, 0.3692, 0.9632], ["O", 0.5513, 0.3607, 0.8347], ["O", 0.1535, 0.8235, 0.6582]]}, "definitions": "The barrier for holes is the channel's valence edge less the insulator's, and that for electrons is the insulator's conduction edge less the channel's. By our own rule, the glass's valence edge passes over one filled level for every 20 anions, which in oxides usually puts it 0.2 to 0.7 eV under the highest, and with nitrogen can put it further. Its conduction edge passes over up to as many empty levels that are spread over fewer than ten atoms.", "run_times": ["r²SCAN and HSE06 on the channel's crystal (8 atoms): 8 s on 16 vCPUs (Intel Xeon).", "melt, quench and vibrations of the glass with PET-MAD, 6 runs (105 atoms): 1,645 to 2,265 s each on 4 vCPUs (AMD EPYC).", "r²SCAN relaxation of the glass in the DFT code, 6 runs (105 atoms): 235 to 772 s each on 16 vCPUs (AMD EPYC, Intel Xeon).", "levels of the glass in the DFT code, once with HSE06 and twice with dielectric-dependent PBE0, 6 runs (105 atoms): 438 to 767 s each on 16 vCPUs (AMD EPYC, Intel Xeon).", "melt and quench of the insulator on the channel with PET-MAD, 10 runs (275 atoms): 1,118 to 1,828 s each on 16 vCPUs (AMD EPYC).", "r²SCAN relaxation of the stack in the DFT code, 10 runs (371 atoms): 284 to 699 s each on 16 vCPUs (AMD EPYC, Intel Xeon)."]}